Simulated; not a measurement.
{"formula": "KCl2F8", "space_group": "I422", "property": "Bader charges", "method": {"name": "r²SCAN, with Bader's analysis of the density", "program": "our DFT code", "known_error": "In our tests on over 100 crystals, our DFT code's and VASP's mean charges of an element differed by 0.01 e in the median, and by about 0.3 e at most, in perchlorates, where our DFT code's match a calculation with all the electrons."}, "notes": ["A Bader charge is not an oxidation state: in a salt it's usually smaller, and in an alloy it also counts how the atoms share the space.", "Our own script averages the atoms' charges, and gives any maximum of the density on a bond between two like atoms of a non-metal or metalloid to those atoms.", "Electrons between the atoms, as in an electride, count as an atom's unless the density has a maximum there.", "The remaining notes are on the crystal's structure and ground state.", "Without a U, r²SCAN can turn an insulating oxide or halide with moments into a metal.", "r²SCAN can give a metal moments that are too large, or that the real one lacks, and can choose the wrong order."], "caution": "The crystal's structure or ground state is in some doubt; see the notes after the results.", "structure": {"cell": {"a": 5.845, "c": 11.514}, "sites": [["K", "2a", 0, 0, 0], ["Cl", "4d", 0, 0.5, 0.25], ["F", "16k", 0.1496, 0.3465, 0.8586]], "relaxed_in": "r²SCAN", "starting_structure": "a calculated one from the Alexandria database"}, "values": {"mean_charges_e": {"K": 0.93, "Cl": 1.43, "F": -0.47}, "mean_basin_volumes_Å3": {"K": 19.9, "Cl": 13.2, "F": 16.1}}, "ground_state": {"method": "r²SCAN", "program": "our DFT code", "energy_above_hull_meV_per_atom": 70, "magnetic_order": "ferromagnetic", "kind_of_order_is_decided_in_this_method": false}, "notes_on_the_results": {"notes": ["The basins leave out 11% of the cell, where the density is under 0.001 electrons per bohr³.", "The remaining notes are on the crystal's structure and ground state.", "The magnetic order is undecided, since a rougher run with opposed spins, which are slight within the atomic spheres, ended near or below parallel spins and wasn't followed up.", "The ground state's Fermi level lies less than 0.1 eV above a gap of about 0.5 eV, with 1 electron between them for every 11 atoms, and less than 0.1 eV below a gap of about 4.2 eV, with 1 hole between them for every 11 atoms."]}, "run_times": {"this_property": ["Our DFT code, r²SCAN single point with Bader charges (11 atoms, 432 k-points, spin-polarised): 23 s on 16 vCPUs (Intel Xeon)."]}}